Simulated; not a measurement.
{"material": "MoN on O-terminated diamond(111)", "family": "contacts to diamond", "design": {"semiconductor": "diamond", "face": "(111)", "contact": "MoN", "termination": "O"}, "name": "MoN on O-terminated diamond(111)", "semiconductor": "diamond", "semiconductor_face": "(111)", "contact": "MoN", "contact_structure": "rock salt", "contact_space_group": "Fm-3m", "spin": "none, so any magnetic order is left out", "terminating_element": "O", "segregated_element": null, "method": "Periodic cells of alternating semiconductor and contact, each with two interfaces and its own orientation of the contact, which takes the strain. The learned potential PET-MAD chose each cell's endings and arrangement. Our DFT code then relaxed all but the semiconductor's middle in r²SCAN (PAW, 480 eV). A barrier joins r²SCAN's Fermi level to the bulk's HSE06 band edges through the electrostatic potential in that middle, with spin–orbit coupling in the valence edge. It and the interface energy are means of the cell's two interfaces. The interface energy is against the bulk semiconductor and a bulk supercell of the strained contact that is free to distort, at the chemical potentials given, which are in the middle of any range that is left free, and against the pure element for any added atoms. That supercell has the area in which the cell was searched, and is at least 8 Å thick. The interface energy with no reservoir has each cell at the potentials that favour it least, of those that the two crystals allow. A relaxation has settled once its forces are under 0.12 eV/Å and the next step promises under 0.03 eV, or once they are under 0.35 eV/Å and two steps have gained under 0.03 eV.", "check_against_measurements": {"summary": "This method failed its comparison with measurements on such contacts. Against published hole barriers of 38 contacts on bare or terminated diamond, it was 0.62 eV off (root mean square), and 0.31 eV too high on average. The difference between two contacts or terminations was 0.66 eV off, which ties with the 0.67 eV of predicting none. Compounds and interface energies are unchecked. That comparison came before terminated faces were made to keep their order, and a rerun of most of those cases was no better. The calculated gap is 5.30 eV, against a measured 5.47 (as quoted by Baumann and Nemanich, Journal of Applied Physics 83, 2072, 1998). So these values are this method's, and aren't known to be a real contact's.", "properties": {}}, "notes": ["the interface energy includes the added atoms' binding, against their own gas or crystal, so it can be negative", "every interface is clean and at 0 K; the search lets the outer 3 to 4 Å of each crystal mix, which for a reactive metal can take up most or all of the contact, as that may be only 11 Å thick", "the search is short and can miss the lowest arrangement, and the barriers have no image lowering or band bending", "the k-mesh is shifted to leave out the zone's centre, so states at a band's very edge aren't sampled; a negative barrier means that the Fermi level lies in the band, and its size is rough", "VASP supplied the band edges' small steps from the k-mesh to the true extrema, and the spin–orbit shift", "each face has one terminating atom for each of its outer atoms, and the search favoured arrangements that keep that layer on it under the contact"], "electron_barrier_eV": 3.09, "hole_barrier_eV": 2.2, "hse06_band_gap_eV": 5.3, "interface_energy_J_per_m2": -3.2, "interface_energy_with_no_reservoir_J_per_m2": -3.18, "values_are": "means over the cells", "cells_without_a_result": 0, "barrier_standard_error_eV": 0.37, "barrier_standard_error_is": "from the 0.52 eV by which such a contact's cells usually scatter", "chemical_potentials_against_the_elements_eV": {"C": 0.0, "Mo": -0.08, "N": -0.08}, "cells": [{"contact_face": "(100)", "contact_strains_percent": [0.9, -2.9], "area_angstrom2": 27.4, "formula": "C90Mo21N21O10", "electron_barrier_eV": 3.01, "hole_barrier_eV": 2.29, "interface_energy_J_per_m2": -3.09, "rough_electron_barriers_at_the_semiconductors_upper_and_lower_faces_from_the_field_in_its_middle_eV": [2.94, 3.07], "k_mesh": [6, 4, 1], "largest_force_eV_per_angstrom": 0.152, "relaxation_settled": true, "thickest_mixed_layer_angstrom": 0.0, "contact_atoms": 42, "contact_atoms_over_3.6_angstrom_from_the_semiconductors": 36, "structure_from_the_learned_potential": {"lattice_angstrom": [[0.0, 4.361, 0.0], [-6.294, -2.18, 0.0], [-0.621, 0.814, 37.469]], "species": ["N", "N", "N", "Mo", "Mo", "Mo", "N", "N", "N", "Mo", "Mo", "Mo", "O", "O", "O", "O", "O", "C", "C", "C", "C", "C", "C", "C", "C", "C", "C", "C", "C", "C", "C", "C", "C", "C", "C", "C", "C", "C", "C", "C", "C", "C", "C", "C", "C", "C", "C", "C", "C", "C", "C", "C", "C", "C", "C", "C", "C", "C", "C", "C", "C", "C", "C", "C", "C", "C", "C", "C", "C", "C", "C", "C", "C", "C", "C", "C", "C", "C", "C", "C", "C", "C", "C", "C", "C", "C", "C", "C", "C", "C", "C", "C", "C", "C", "C", "C", "C", "C", "C", "C", "C", "C", "C", "C", "C", "C", "C", "O", "O", "O", "O", "O", "Mo", "Mo", "Mo", "N", "N", "N", "Mo", "Mo", "N", "Mo", "N", "N", "N", "N", "N", "Mo", "Mo", "Mo", "N", "N", "N", "Mo", "Mo", "Mo", "N", "N", "N", "Mo", "Mo", "Mo"], "cartesian_positions_angstrom": [[-0.064, 3.129, -14.43], [-2.127, 0.964, -14.554], [-4.275, -0.991, -14.683], [-6.254, -1.288, -14.366], [-4.233, 1.169, -14.547], [-2.203, 3.077, -14.529], [-4.183, 0.974, -12.642], [-2.224, 3.067, -12.418], [-0.079, 0.877, -12.36], [-0.984, 3.965, -11.352], [-5.164, -0.004, -11.246], [-3.633, 2.196, -11.236], [-3.784, 0.716, -9.887], [-1.294, 0.77, -9.866], [-2.443, 2.954, -9.874], [-5.038, -1.487, -9.873], [-0.03, 2.915, -9.864], [-1.266, 0.72, -8.487], [-2.51, 2.914, -8.486], [-3.791, 0.734, -8.479], [-5.032, -1.455, -8.462], [-0.007, 2.906, -8.445], [-6.295, -0.734, -7.958], [-3.777, -0.725, -7.966], [-2.524, 1.456, -7.962], [-1.259, 3.634, -7.952], [-5.038, 1.46, -7.95], [-3.776, -0.732, -6.421], [-6.288, -0.722, -6.412], [-2.515, 1.447, -6.415], [-1.259, 3.637, -6.414], [-5.03, 1.455, -6.41], [-2.52, -0.008, -5.898], [-5.024, 0.002, -5.897], [-1.258, 2.184, -5.898], [-3.769, 2.181, -5.894], [-6.292, -2.18, -5.907], [-2.514, -0.004, -4.362], [-3.773, 2.179, -4.357], [-1.25, 2.177, -4.36], [-5.034, 0.0, -4.362], [-6.288, -2.176, -4.364], [-5.028, -1.451, -3.85], [-2.51, 2.904, -3.853], [-3.77, 0.723, -3.853], [0.005, 2.91, -3.85], [-1.257, 0.724, -3.854], [-5.036, -1.454, -2.313], [-2.518, 2.907, -2.313], [-3.777, 0.727, -2.313], [0.0, 2.907, -2.313], [-1.259, 0.727, -2.313], [-3.777, -0.727, -1.799], [-1.259, 3.634, -1.799], [-2.518, 1.454, -1.799], [-5.036, 1.454, -1.799], [0.0, 1.454, -1.799], [-3.777, -0.727, -0.257], [-1.259, 3.634, -0.257], [-2.518, 1.454, -0.257], [-5.036, 1.454, -0.257], [0.0, 1.454, -0.257], [-2.518, 0.0, 0.257], [0.0, 4.361, 0.257], [-1.259, 2.18, 0.257], [-3.777, 2.18, 0.257], [-5.036, 0.0, 0.257], [-2.518, 0.0, 1.799], [0.0, 4.361, 1.799], [-1.259, 2.18, 1.799], [-3.777, 2.18, 1.799], [-5.036, 0.0, 1.799], [-1.259, 0.727, 2.313], [-5.036, -1.454, 2.313], [0.0, 2.907, 2.313], [-2.518, 2.907, 2.313], [-3.777, 0.727, 2.313], [-1.255, 0.717, 3.851], [-5.038, -1.453, 3.852], [0.004, 2.9, 3.851], [-2.522, 2.912, 3.85], [-3.774, 0.731, 3.848], [-1.255, 3.626, 4.368], [-0.002, 1.449, 4.372], [-2.511, 1.456, 4.358], [-5.035, 1.453, 4.364], [-3.781, -0.723, 4.365], [-1.262, 3.64, 5.908], [-2.513, 1.451, 5.898], [-0.0, 1.454, 5.912], [-5.043, 1.451, 5.904], [-3.785, -0.734, 5.905], [-1.259, 2.184, 6.417], [-2.531, -0.001, 6.416], [-6.296, -2.181, 6.431], [-5.035, 0.002, 6.426], [-3.776, 2.17, 6.417], [-1.254, 2.183, 7.958], [-2.519, -0.005, 7.957], [-0.01, 0.001, 7.976], [-3.771, 2.181, 7.962], [-5.028, 0.002, 7.969], [-2.508, 2.906, 8.466], [-1.273, 0.733, 8.468], [-5.033, -1.446, 8.465], [-6.282, 0.718, 8.489], [-3.777, 0.724, 8.489], [-5.029, -1.534, 9.831], [-2.53, 2.921, 9.871], [-1.231, 0.747, 9.873], [-6.246, 0.687, 9.894], [-3.816, 0.69, 9.892], [-1.25, 3.597, 11.243], [-2.515, 1.414, 11.244], [-5.049, -0.377, 11.305], [-5.125, 2.122, 12.136], [-3.16, -0.283, 12.203], [-0.655, 1.91, 12.242], [-3.049, -0.26, 14.256], [-5.066, 2.249, 14.034], [-2.928, 1.946, 14.22], [-0.759, 1.887, 14.282], [-0.852, -0.198, 14.41], [-5.069, 0.205, 14.162], [-0.682, 1.867, 16.577], [-4.95, 1.935, 16.478], [-2.841, -0.704, 16.409], [-2.799, 1.576, 16.332], [-0.794, 4.076, 16.612], [-4.862, -0.278, 16.167], [-0.712, 4.53, 18.793], [-4.847, -0.179, 18.469], [-2.814, 1.94, 18.616], [-2.688, -0.222, 18.41], [-0.652, 2.299, 18.677], [-4.972, 1.913, 18.672], [-0.901, 2.211, 20.863], [-5.115, 2.421, 20.684], [-2.965, -0.156, 20.639], [-3.037, 2.081, 20.879], [-0.945, 4.438, 21.079], [-5.07, 0.184, 20.629]]}, "structure_relaxed_in_r2scan": {"lattice_angstrom": [[0.0, 4.361, 0.0], [-6.294, -2.18, 0.0], [-0.389, 0.91, 37.566]], "species": ["N", "N", "N", "Mo", "Mo", "Mo", "N", "N", "N", "Mo", "Mo", "Mo", "O", "O", "O", "O", "O", "C", "C", "C", "C", "C", "C", "C", "C", "C", "C", "C", "C", "C", "C", "C", "C", "C", "C", "C", "C", "C", "C", "C", "C", "C", "C", "C", "C", "C", "C", "C", "C", "C", "C", "C", "C", "C", "C", "C", "C", "C", "C", "C", "C", "C", "C", "C", "C", "C", "C", "C", "C", "C", "C", "C", "C", "C", "C", "C", "C", "C", "C", "C", "C", "C", "C", "C", "C", "C", "C", "C", "C", "C", "C", "C", "C", "C", "C", "C", "C", "C", "C", "C", "C", "C", "C", "C", "C", "C", "C", "O", "O", "O", "O", "O", "Mo", "Mo", "Mo", "N", "N", "N", "Mo", "Mo", "N", "Mo", "N", "N", "N", "N", "N", "Mo", "Mo", "Mo", "N", "N", "N", "Mo", "Mo", "Mo", "N", "N", "N", "Mo", "Mo", "Mo"], "cartesian_positions_angstrom": [[-0.141, 3.014, -14.458], [-2.212, 0.912, -14.553], [-4.405, -1.034, -14.798], [-6.38, -1.38, -14.385], [-4.31, 1.095, -14.603], [-2.288, 3.041, -14.582], [-4.275, 1.076, -12.709], [-2.287, 3.047, -12.442], [-0.042, 0.808, -12.372], [-0.985, 3.898, -11.387], [-5.084, 0.045, -11.248], [-3.635, 2.139, -11.202], [-3.785, 0.7, -9.843], [-1.291, 0.774, -9.908], [-2.476, 2.974, -9.864], [-5.049, -1.502, -9.889], [-0.032, 2.932, -9.876], [-1.264, 0.72, -8.524], [-2.51, 2.911, -8.487], [-3.786, 0.727, -8.456], [-5.026, -1.456, -8.484], [-0.006, 2.913, -8.478], [-6.296, -0.729, -7.985], [-3.773, -0.727, -7.96], [-2.518, 1.452, -7.974], [-1.259, 3.636, -7.969], [-5.04, 1.457, -7.954], [-3.776, -0.729, -6.421], [-6.293, -0.729, -6.43], [-2.514, 1.453, -6.43], [-1.256, 3.638, -6.427], [-5.037, 1.456, -6.417], [-2.515, 0.001, -5.909], [-5.036, -0.0, -5.909], [-1.257, 2.181, -5.916], [-3.774, 2.179, -5.908], [-6.293, -2.179, -5.906], [-2.517, -0.002, -4.366], [-3.774, 2.178, -4.368], [-1.257, 2.177, -4.372], [-5.036, -0.004, -4.369], [-6.294, -2.182, -4.366], [-5.034, -1.456, -3.854], [-2.515, 2.904, -3.854], [-3.777, 0.724, -3.854], [0.001, 2.904, -3.855], [-1.258, 0.725, -3.854], [-5.036, -1.454, -2.313], [-2.518, 2.907, -2.313], [-3.777, 0.727, -2.313], [0.0, 2.907, -2.313], [-1.259, 0.727, -2.313], [-3.777, -0.727, -1.799], [-1.259, 3.634, -1.799], [-2.518, 1.454, -1.799], [-5.036, 1.454, -1.799], [0.0, 1.454, -1.799], [-3.777, -0.727, -0.257], [-1.259, 3.634, -0.257], [-2.518, 1.454, -0.257], [-5.036, 1.454, -0.257], [0.0, 1.454, -0.257], [-2.518, 0.0, 0.257], [0.0, 4.361, 0.257], [-1.259, 2.18, 0.257], [-3.777, 2.18, 0.257], [-5.036, 0.0, 0.257], [-2.518, 0.0, 1.799], [0.0, 4.361, 1.799], [-1.259, 2.18, 1.799], [-3.777, 2.18, 1.799], [-5.036, 0.0, 1.799], [-1.259, 0.727, 2.313], [-5.036, -1.454, 2.313], [0.0, 2.907, 2.313], [-2.518, 2.907, 2.313], [-3.777, 0.727, 2.313], [-1.258, 0.727, 3.853], [-5.036, -1.454, 3.855], [0.0, 2.906, 3.854], [-2.518, 2.907, 3.854], [-3.777, 0.727, 3.854], [-1.258, 3.634, 4.363], [0.0, 1.453, 4.369], [-2.517, 1.454, 4.365], [-5.036, 1.453, 4.367], [-3.777, -0.727, 4.366], [-1.261, 3.635, 5.904], [-2.52, 1.454, 5.905], [-0.001, 1.454, 5.911], [-5.038, 1.455, 5.91], [-3.779, -0.727, 5.907], [-1.26, 2.183, 6.418], [-2.521, 0.001, 6.418], [-6.298, -2.182, 6.427], [-5.036, 0.002, 6.424], [-3.778, 2.18, 6.426], [-1.256, 2.181, 7.959], [-2.522, 0.003, 7.958], [-0.003, -0.001, 7.974], [-3.775, 2.182, 7.97], [-5.033, 0.005, 7.965], [-2.511, 2.912, 8.468], [-1.267, 0.731, 8.466], [-5.036, -1.44, 8.494], [-6.286, 0.717, 8.495], [-3.784, 0.725, 8.499], [-5.026, -1.517, 9.857], [-2.541, 2.943, 9.865], [-1.217, 0.764, 9.863], [-6.263, 0.659, 9.897], [-3.805, 0.675, 9.888], [-1.238, 3.598, 11.229], [-2.504, 1.425, 11.208], [-5.097, -0.362, 11.382], [-5.292, 2.229, 12.232], [-3.162, -0.237, 12.223], [-0.779, 1.926, 12.319], [-3.062, -0.217, 14.284], [-5.154, 2.244, 14.126], [-3.02, 1.92, 14.291], [-0.901, 1.888, 14.328], [-0.874, -0.281, 14.549], [-5.148, 0.099, 14.162], [-0.663, 1.878, 16.599], [-4.907, 1.915, 16.53], [-2.809, -0.701, 16.424], [-2.756, 1.596, 16.365], [-0.778, 4.06, 16.72], [-4.834, -0.311, 16.137], [-0.587, 4.444, 18.862], [-4.761, -0.293, 18.501], [-2.67, 1.926, 18.658], [-2.607, -0.198, 18.438], [-0.503, 2.282, 18.733], [-4.776, 1.854, 18.689], [-0.732, 2.133, 20.863], [-4.984, 2.289, 20.733], [-2.837, -0.219, 20.667], [-2.899, 2.068, 21.006], [-0.847, 4.397, 21.169], [-4.935, 0.158, 20.603]]}}, {"contact_face": "(311)", "contact_strains_percent": [-0.7, -4.9], "area_angstrom2": 43.9, "formula": "C160Mo27N24O16", "electron_barrier_eV": 3.18, "hole_barrier_eV": 2.12, "interface_energy_J_per_m2": -3.32, "k_mesh": [4, 4, 1], "largest_force_eV_per_angstrom": 0.321, "relaxation_settled": true, "thickest_mixed_layer_angstrom": 0.0, "contact_atoms": 51, "contact_atoms_over_3.6_angstrom_from_the_semiconductors": 40, "structure_from_the_learned_potential": {"lattice_angstrom": [[-1.259, 6.541, 0.0], [-6.294, -2.18, 0.0], [0.548, -2.018, 35.513]], "species": ["N", "N", "N", "Mo", "Mo", "Mo", "Mo", "N", "N", "N", "N", "N", "N", "Mo", "Mo", "Mo", "Mo", "Mo", "O", "O", "O", "O", "O", "O", "O", "O", "C", "C", "C", "C", "C", "C", "C", "C", "C", "C", "C", "C", "C", "C", "C", "C", "C", "C", "C", "C", "C", "C", "C", "C", "C", "C", "C", "C", "C", "C", "C", "C", "C", "C", "C", "C", "C", "C", "C", "C", "C", "C", "C", "C", "C", "C", "C", "C", "C", "C", "C", "C", "C", "C", "C", "C", "C", "C", "C", "C", "C", "C", "C", "C", "C", "C", "C", "C", "C", "C", "C", "C", "C", "C", "C", "C", "C", "C", "C", "C", "C", "C", "C", "C", "C", "C", "C", "C", "C", "C", "C", "C", "C", "C", "C", "C", "C", "C", "C", "C", "C", "C", "C", "C", "C", "C", "C", "C", "C", "C", "C", "C", "C", "C", "C", "C", "C", "C", "C", "C", "C", "C", "C", "C", "C", "C", "C", "C", "C", "C", "C", "C", "C", "C", "C", "C", "C", "C", "C", "C", "C", "C", "C", "C", "C", "C", "C", "C", "C", "C", "C", "C", "C", "C", "C", "C", "C", "C", "C", "C", "O", "O", "O", "O", "O", "O", "O", "O", "Mo", "Mo", "Mo", "Mo", "Mo", "Mo", "N", "N", "N", "N", "N", "N", "Mo", "Mo", "Mo", "N", "N", "N", "Mo", "Mo", "Mo", "N", "N", "N", "Mo", "Mo", "Mo", "N", "N", "N", "Mo", "Mo", "Mo"], "cartesian_positions_angstrom": [[-5.909, 1.449, -14.7], [-2.04, 5.246, -14.828], [-3.309, 0.175, -14.818], [-1.426, 0.497, -14.032], [-3.909, 2.104, -13.906], [-6.382, 3.501, -13.927], [-6.508, 0.384, -12.944], [-2.263, 2.764, -12.806], [-5.304, -1.283, -12.792], [-1.996, -0.494, -12.345], [-4.368, 0.963, -12.212], [-7.152, 2.547, -12.243], [-4.605, 3.691, -12.228], [-3.778, -0.924, -11.381], [-2.738, 4.27, -11.393], [-2.433, 1.319, -11.34], [-0.196, 0.029, -11.348], [-5.602, 2.071, -11.175], [-2.523, 2.867, -9.926], [-5.085, -1.463, -9.926], [-3.799, 0.715, -9.901], [-1.247, 5.07, -9.91], [-6.252, 0.765, -9.88], [-3.778, 5.082, -9.866], [-1.269, 0.73, -9.857], [-4.952, 3.009, -9.74], [-2.518, 2.901, -8.504], [-5.051, -1.456, -8.504], [-6.284, 0.751, -8.496], [-3.767, 0.726, -8.487], [-1.267, 5.089, -8.49], [-3.78, 5.088, -8.463], [-1.252, 0.73, -8.458], [-5.021, 2.911, -8.394], [-1.264, 3.638, -7.978], [-6.29, -0.712, -7.973], [-2.51, 1.453, -7.972], [-3.784, -0.726, -7.98], [-6.303, 3.638, -7.956], [-2.514, 5.815, -7.957], [-5.025, 1.447, -7.942], [-3.762, 3.64, -7.931], [-1.252, 3.628, -6.422], [-2.517, 1.456, -6.42], [-6.287, -0.726, -6.426], [-6.298, 3.641, -6.415], [-2.516, 5.813, -6.417], [-3.776, -0.724, -6.424], [-5.028, 1.45, -6.41], [-3.758, 3.638, -6.405], [-2.511, 0.0, -5.908], [-1.251, 2.174, -5.906], [-5.028, 4.365, -5.906], [-5.034, -0.001, -5.906], [-6.291, 2.182, -5.903], [-3.77, 2.184, -5.895], [-0.001, 0.001, -5.9], [-2.506, 4.362, -5.898], [-2.519, 0.004, -4.365], [-5.033, 4.363, -4.363], [-5.032, -0.002, -4.368], [-6.29, 2.178, -4.365], [-1.262, 2.179, -4.364], [-3.768, 2.181, -4.359], [-6.292, -2.183, -4.359], [-2.514, 4.358, -4.362], [-5.034, -1.452, -3.85], [-6.294, 0.725, -3.856], [-3.771, 5.09, -3.853], [-3.778, 0.728, -3.847], [-5.033, 2.905, -3.854], [-1.256, 5.08, -3.854], [-1.254, 0.728, -3.852], [-2.512, 2.909, -3.848], [-5.036, -1.454, -2.313], [-6.294, 0.727, -2.313], [-3.777, 5.088, -2.313], [-3.777, 0.727, -2.313], [-5.036, 2.907, -2.313], [-1.259, 5.088, -2.313], [-1.259, 0.727, -2.313], [-2.518, 2.907, -2.313], [-3.777, -0.727, -1.799], [-5.036, 1.454, -1.799], [-2.518, 5.814, -1.799], [-2.518, 1.454, -1.799], [-3.777, 3.634, -1.799], [-6.294, 3.634, -1.799], [-6.294, -0.727, -1.799], [-1.259, 3.634, -1.799], [-3.777, -0.727, -0.257], [-5.036, 1.454, -0.257], [-2.518, 5.814, -0.257], [-2.518, 1.454, -0.257], [-3.777, 3.634, -0.257], [-6.294, 3.634, -0.257], [-6.294, -0.727, -0.257], [-1.259, 3.634, -0.257], [-2.518, 0.0, 0.257], [-3.777, 2.18, 0.257], [-6.294, -2.18, 0.257], [-1.259, 2.18, 0.257], [-2.518, 4.361, 0.257], [-5.036, 4.361, 0.257], [-5.036, 0.0, 0.257], [-6.294, 2.18, 0.257], [-2.518, 0.0, 1.799], [-3.777, 2.18, 1.799], [-6.294, -2.18, 1.799], [-1.259, 2.18, 1.799], [-2.518, 4.361, 1.799], [-5.036, 4.361, 1.799], [-5.036, 0.0, 1.799], [-6.294, 2.18, 1.799], [-1.259, 0.727, 2.313], [-2.518, 2.907, 2.313], [-5.036, -1.454, 2.313], [-6.294, 0.727, 2.313], [-1.259, 5.088, 2.313], [-3.777, 5.088, 2.313], [-3.777, 0.727, 2.313], [-5.036, 2.907, 2.313], [-1.262, 0.718, 3.854], [-2.525, 2.901, 3.856], [-5.041, -1.46, 3.854], [-6.297, 0.717, 3.855], [-1.263, 5.076, 3.849], [-3.78, 5.078, 3.857], [-3.777, 0.718, 3.851], [-5.042, 2.897, 3.851], [-6.299, -0.736, 4.367], [-2.521, 1.448, 4.361], [-3.782, -0.735, 4.363], [-3.785, 3.625, 4.366], [-6.301, 3.626, 4.362], [-2.518, 5.805, 4.365], [-1.263, 3.626, 4.367], [-5.036, 1.444, 4.364], [-6.296, -0.737, 5.903], [-3.774, -0.733, 5.901], [-2.516, 1.444, 5.9], [-2.519, 5.803, 5.905], [-3.778, 3.627, 5.906], [-1.258, 3.631, 5.907], [-5.034, 1.446, 5.903], [-6.297, 3.629, 5.901], [-5.038, -0.01, 6.407], [-2.516, -0.009, 6.413], [-1.259, 2.176, 6.41], [-1.261, 6.532, 6.415], [-5.04, 4.355, 6.414], [-2.518, 4.353, 6.418], [-3.777, 2.173, 6.414], [-6.291, 2.176, 6.411], [-5.023, -0.006, 7.948], [-2.511, -0.01, 7.946], [-1.257, 2.174, 7.948], [-5.03, 4.356, 7.956], [-2.51, 4.361, 7.958], [-3.765, 2.17, 7.954], [0.003, -0.005, 7.956], [-6.29, 2.177, 7.956], [-3.765, 0.714, 8.461], [-6.287, 0.719, 8.466], [-1.257, 0.72, 8.463], [-2.51, 2.91, 8.461], [-3.771, 5.081, 8.463], [-5.03, 2.902, 8.47], [-5.031, -1.466, 8.47], [-1.25, 5.089, 8.48], [-3.764, 0.714, 9.994], [-1.258, 0.723, 9.997], [-2.513, 2.898, 9.996], [-6.285, 0.724, 10.01], [-3.778, 5.087, 10.006], [-5.033, 2.896, 10.024], [-5.031, -1.465, 10.024], [-1.252, 5.09, 10.034], [-2.516, 1.447, 10.502], [-6.291, -0.729, 10.502], [-5.011, 1.438, 10.514], [-3.772, 3.626, 10.495], [-3.779, -0.734, 10.53], [-2.521, 5.815, 10.525], [-1.255, 3.633, 10.54], [-6.286, 3.628, 10.612], [-2.531, 1.42, 11.895], [-6.304, -0.742, 11.89], [-3.777, 3.627, 11.887], [-5.016, 1.434, 11.911], [-1.249, 3.633, 11.893], [-2.539, 5.822, 11.925], [-3.77, -0.732, 11.934], [-6.305, 3.613, 11.997], [-3.733, 2.18, 13.282], [-1.28, 0.768, 13.292], [-5.13, -0.076, 13.347], [-3.787, 4.969, 13.351], [-1.275, 3.6, 13.782], [-6.174, 3.834, 13.998], [-3.184, 0.304, 14.244], [-5.576, 1.761, 14.307], [-1.974, 5.501, 14.302], [-5.493, -1.051, 15.277], [-4.458, 4.172, 15.268], [-1.83, 2.644, 15.384], [-2.442, 4.638, 16.153], [-6.096, 0.921, 16.159], [-3.634, -0.476, 16.196], [-4.223, 1.42, 16.946], [-1.688, -0.027, 16.928], [-6.762, 2.816, 16.889], [-5.954, -1.626, 17.164], [-4.715, 3.488, 17.137], [-2.2, 2.006, 17.164], [-4.372, -1.792, 18.548], [-3.142, 3.304, 18.533], [-6.9, -0.319, 18.548], [-7.398, 1.749, 18.555], [-4.858, 0.288, 18.569], [-2.337, -1.151, 18.582], [-5.498, 2.05, 19.6], [-3.027, 0.644, 19.614], [-1.673, 5.812, 19.526], [-1.139, 1.118, 20.44], [-5.994, 3.923, 20.439], [-3.576, 2.564, 20.422]]}, "structure_relaxed_in_r2scan": {"lattice_angstrom": [[-1.259, 6.541, 0.0], [-6.294, -2.18, 0.0], [0.652, -1.911, 35.585]], "species": ["N", "N", "N", "Mo", "Mo", "Mo", "Mo", "N", "N", "N", "N", "N", "N", "Mo", "Mo", "Mo", "Mo", "Mo", "O", "O", "O", "O", "O", "O", "O", "O", "C", "C", "C", "C", "C", "C", "C", "C", "C", "C", "C", "C", "C", "C", "C", "C", "C", "C", "C", "C", "C", "C", "C", "C", "C", "C", "C", "C", "C", "C", "C", "C", "C", "C", "C", "C", "C", "C", "C", "C", "C", "C", "C", "C", "C", "C", "C", "C", "C", "C", "C", "C", "C", "C", "C", "C", "C", "C", "C", "C", "C", "C", "C", "C", "C", "C", "C", "C", "C", "C", "C", "C", "C", "C", "C", "C", "C", "C", "C", "C", "C", "C", "C", "C", "C", "C", "C", "C", "C", "C", "C", "C", "C", "C", "C", "C", "C", "C", "C", "C", "C", "C", "C", "C", "C", "C", "C", "C", "C", "C", "C", "C", "C", "C", "C", "C", "C", "C", "C", "C", "C", "C", "C", "C", "C", "C", "C", "C", "C", "C", "C", "C", "C", "C", "C", "C", "C", "C", "C", "C", "C", "C", "C", "C", "C", "C", "C", "C", "C", "C", "C", "C", "C", "C", "C", "C", "C", "C", "C", "C", "O", "O", "O", "O", "O", "O", "O", "O", "Mo", "Mo", "Mo", "Mo", "Mo", "Mo", "N", "N", "N", "N", "N", "N", "Mo", "Mo", "Mo", "N", "N", "N", "Mo", "Mo", "Mo", "N", "N", "N", "Mo", "Mo", "Mo", "N", "N", "N", "Mo", "Mo", "Mo"], "cartesian_positions_angstrom": [[-5.997, 1.403, -14.737], [-2.106, 5.19, -14.826], [-3.399, 0.128, -14.802], [-1.495, 0.455, -14.044], [-3.978, 2.09, -13.891], [-6.426, 3.492, -13.896], [-6.546, 0.374, -12.945], [-2.317, 2.743, -12.854], [-5.34, -1.276, -12.783], [-2.079, -0.499, -12.441], [-4.439, 0.965, -12.187], [-7.305, 2.54, -12.268], [-4.678, 3.692, -12.37], [-3.809, -0.906, -11.362], [-2.846, 4.251, -11.434], [-2.479, 1.311, -11.313], [-0.267, 0.043, -11.352], [-5.744, 2.123, -11.191], [-2.494, 2.876, -9.938], [-5.112, -1.476, -9.922], [-3.799, 0.7, -9.878], [-1.241, 5.063, -9.915], [-6.252, 0.741, -9.87], [-3.787, 5.105, -9.862], [-1.297, 0.721, -9.826], [-4.931, 2.998, -9.763], [-2.512, 2.902, -8.514], [-5.054, -1.454, -8.508], [-6.277, 0.754, -8.498], [-3.769, 0.722, -8.485], [-1.254, 5.089, -8.499], [-3.787, 5.087, -8.466], [-1.252, 0.731, -8.448], [-5.021, 2.917, -8.423], [-1.256, 3.639, -7.982], [-6.291, -0.71, -7.968], [-2.511, 1.455, -7.974], [-3.785, -0.725, -7.975], [-6.296, 3.639, -7.96], [-2.515, 5.81, -7.965], [-5.023, 1.461, -7.945], [-3.76, 3.638, -7.943], [-1.252, 3.638, -6.425], [-2.517, 1.464, -6.43], [-6.284, -0.72, -6.422], [-6.3, 3.642, -6.422], [-2.518, 5.816, -6.421], [-3.779, -0.732, -6.424], [-5.028, 1.449, -6.416], [-3.762, 3.642, -6.41], [-2.52, 0.008, -5.915], [-1.254, 2.183, -5.915], [-5.035, 4.359, -5.904], [-5.029, 0.002, -5.901], [-6.285, 2.185, -5.911], [-3.771, 2.185, -5.907], [0.0, 0.004, -5.907], [-2.507, 4.364, -5.904], [-2.515, -0.002, -4.37], [-5.037, 4.365, -4.362], [-5.032, 0.002, -4.363], [-6.294, 2.185, -4.368], [-1.251, 2.182, -4.369], [-3.771, 2.181, -4.37], [-6.297, -2.177, -4.367], [-2.511, 4.362, -4.365], [-5.038, -1.45, -3.853], [-6.29, 0.732, -3.855], [-3.772, 5.087, -3.855], [-3.771, 0.728, -3.854], [-5.03, 2.908, -3.856], [-1.256, 5.091, -3.852], [-1.259, 0.729, -3.854], [-2.511, 2.907, -3.855], [-5.036, -1.454, -2.313], [-6.294, 0.727, -2.313], [-3.777, 5.088, -2.313], [-3.777, 0.727, -2.313], [-5.036, 2.907, -2.313], [-1.259, 5.088, -2.313], [-1.259, 0.727, -2.313], [-2.518, 2.907, -2.313], [-3.777, -0.727, -1.799], [-5.036, 1.454, -1.799], [-2.518, 5.814, -1.799], [-2.518, 1.454, -1.799], [-3.777, 3.634, -1.799], [-6.294, 3.634, -1.799], [-6.294, -0.727, -1.799], [-1.259, 3.634, -1.799], [-3.777, -0.727, -0.257], [-5.036, 1.454, -0.257], [-2.518, 5.814, -0.257], [-2.518, 1.454, -0.257], [-3.777, 3.634, -0.257], [-6.294, 3.634, -0.257], [-6.294, -0.727, -0.257], [-1.259, 3.634, -0.257], [-2.518, 0.0, 0.257], [-3.777, 2.18, 0.257], [-6.294, -2.18, 0.257], [-1.259, 2.18, 0.257], [-2.518, 4.361, 0.257], [-5.036, 4.361, 0.257], [-5.036, 0.0, 0.257], [-6.294, 2.18, 0.257], [-2.518, 0.0, 1.799], [-3.777, 2.18, 1.799], [-6.294, -2.18, 1.799], [-1.259, 2.18, 1.799], [-2.518, 4.361, 1.799], [-5.036, 4.361, 1.799], [-5.036, 0.0, 1.799], [-6.294, 2.18, 1.799], [-1.259, 0.727, 2.313], [-2.518, 2.907, 2.313], [-5.036, -1.454, 2.313], [-6.294, 0.727, 2.313], [-1.259, 5.088, 2.313], [-3.777, 5.088, 2.313], [-3.777, 0.727, 2.313], [-5.036, 2.907, 2.313], [-1.26, 0.721, 3.854], [-2.52, 2.904, 3.853], [-5.038, -1.451, 3.854], [-6.298, 0.722, 3.855], [-1.258, 5.084, 3.854], [-3.775, 5.086, 3.853], [-3.78, 0.722, 3.856], [-5.033, 2.906, 3.856], [-6.299, -0.73, 4.369], [-2.518, 1.45, 4.368], [-3.774, -0.733, 4.372], [-3.775, 3.635, 4.368], [-6.293, 3.634, 4.364], [-2.516, 5.81, 4.367], [-1.262, 3.631, 4.369], [-5.04, 1.452, 4.364], [-6.296, -0.729, 5.909], [-3.78, -0.732, 5.914], [-2.524, 1.45, 5.91], [-2.515, 5.81, 5.908], [-3.781, 3.63, 5.91], [-1.256, 3.628, 5.911], [-5.04, 1.447, 5.906], [-6.294, 3.63, 5.906], [-5.039, -0.005, 6.422], [-2.516, -0.006, 6.419], [-1.261, 2.174, 6.423], [-1.256, 6.538, 6.419], [-5.038, 4.355, 6.427], [-2.517, 4.356, 6.42], [-3.785, 2.177, 6.421], [-6.294, 2.179, 6.423], [-5.035, -0.006, 7.961], [-2.518, -0.004, 7.957], [-1.256, 2.182, 7.962], [-5.041, 4.357, 7.971], [-2.514, 4.359, 7.966], [-3.784, 2.179, 7.961], [0.003, -0.002, 7.963], [-6.295, 2.177, 7.965], [-3.778, 0.721, 8.465], [-6.289, 0.726, 8.475], [-1.257, 0.725, 8.469], [-2.52, 2.903, 8.47], [-3.778, 5.084, 8.474], [-5.046, 2.905, 8.484], [-5.037, -1.46, 8.488], [-1.251, 5.09, 8.488], [-3.772, 0.72, 9.998], [-1.257, 0.723, 10.007], [-2.515, 2.915, 10.005], [-6.29, 0.731, 10.013], [-3.778, 5.084, 10.016], [-5.042, 2.911, 10.035], [-5.036, -1.463, 10.039], [-1.253, 5.088, 10.044], [-2.518, 1.456, 10.486], [-6.292, -0.721, 10.513], [-5.021, 1.45, 10.519], [-3.778, 3.63, 10.515], [-3.781, -0.733, 10.532], [-2.521, 5.813, 10.528], [-1.256, 3.634, 10.566], [-6.294, 3.636, 10.648], [-2.531, 1.425, 11.878], [-6.303, -0.74, 11.902], [-3.776, 3.634, 11.903], [-5.034, 1.438, 11.908], [-1.251, 3.641, 11.912], [-2.535, 5.818, 11.92], [-3.778, -0.734, 11.935], [-6.317, 3.6, 12.026], [-3.727, 2.173, 13.276], [-1.29, 0.769, 13.284], [-5.129, -0.053, 13.354], [-3.782, 4.983, 13.36], [-1.287, 3.59, 13.853], [-6.159, 3.873, 14.07], [-3.161, 0.35, 14.272], [-5.563, 1.786, 14.284], [-1.968, 5.528, 14.281], [-5.462, -1.006, 15.261], [-4.43, 4.218, 15.248], [-1.803, 2.701, 15.441], [-2.399, 4.731, 16.165], [-6.039, 1.004, 16.174], [-3.598, -0.416, 16.219], [-4.192, 1.474, 17.036], [-1.654, 0.043, 16.998], [-6.733, 2.863, 16.937], [-5.902, -1.518, 17.17], [-4.647, 3.596, 17.158], [-2.15, 2.105, 17.202], [-4.336, -1.754, 18.581], [-3.1, 3.36, 18.615], [-6.882, -0.228, 18.615], [-7.381, 1.811, 18.681], [-4.856, 0.306, 18.669], [-2.304, -1.114, 18.683], [-5.46, 2.112, 19.699], [-2.998, 0.693, 19.699], [-1.642, 5.88, 19.607], [-1.12, 1.182, 20.491], [-5.907, 3.985, 20.481], [-3.534, 2.607, 20.489]]}}], "notes_on_the_results": {"notes": ["at this strain the contact's ideal crystal is unstable, and distorts in the cell as it does in the bulk; the interface energy is rough, since a thin film needn't distort just as that bulk does, and each 0.03 eV an atom between them is worth about 0.3 J/m², or 10% of the interface energy", "the learned potential has this contact's own cell up to 44% from r²SCAN's, so its choice of cells is less sure"]}, "run_times": ["structure search with the learned potential PET-MAD, 3 runs (103 to 227 atoms): 1,151 to 1,986 s each on 16 vCPUs (AMD EPYC).", "r²SCAN relaxation in our DFT code, 2 runs (142 to 227 atoms): 248 to 481 s each on 16 vCPUs (AMD EPYC, Intel Xeon).", "r²SCAN single point in our DFT code, 2 runs (142 to 227 atoms): 196 to 473 s each on 16 vCPUs (AMD EPYC).", "relaxation of the strained bulk contact with the learned potential PET-MAD, 2 runs (2 atoms): 16 s each on 4 vCPUs (Intel Xeon).", "relaxations of a shaken bulk supercell with the learned potential PET-MAD, 2 runs (24 to 36 atoms): 28 to 42 s each on 16 vCPUs (Intel Xeon).", "r²SCAN relaxation of a bulk supercell of the contact in our DFT code, 2 runs (24 to 36 atoms): 14 to 40 s each on 16 vCPUs (AMD EPYC).", "r²SCAN single point of a bulk supercell of the contact in our DFT code, 4 runs (24 to 36 atoms): 28 to 91 s each on 16 vCPUs (Intel Xeon).", "r²SCAN single points of the bulk references in our DFT code (2 atoms): 6 s on 16 vCPUs (AMD EPYC)."]}